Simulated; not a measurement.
{"material": "amorphous SiO₂/largely crystalline HfO₂ with an oxide layer of 50% Al and 50% Mg", "family": "dipole layers between amorphous silica and largely crystalline hafnia", "design": {"dopant": "Al", "codopant": "Mg", "share": 50}, "added_cations_1e14_per_cm2": {"Al": 3.63, "Mg": 3.63}, "method": "Learned potentials made this structure. NEP89 quenched the two films, and PET-MAD relaxed them, and then, with every mass set to 25 u, melted the middle of the stack at 5000 K, held it at 3200 K for 4.5 ps, cooled it to 1400 K in 9 ps and then to 100 K, and relaxed it. r²SCAN at 500 eV (PAW, Γ point, dipole correction) then relaxed it for up to 12 steps, towards 0.12 eV/Å. Atoms tagged 0 stayed where the potentials put them, and those tagged 2 moved as one body. The undoped stacks' and crystalline oxides' values were calculated beforehand in the DFT code, with the same PAW files. A threshold shift is the vacuum step of a blank, which is the same stack with a layer of HfO₂, less this stack's.", "check_against_measurements": "This method missed its check: for six elements, differences between mean shifts were 0.32 V off, where 0.25 was allowed and predicting no change gives 0.44. That supports a large change's direction, and not its size. The other quantities are unchecked. Measured with Al alone, in other stacks: +40 mV for each 10¹⁴/cm² (Suarez-Segovia et al., IEEE Electron Device Letters), and +0.12 V for 0.56 nm of its oxide (Zheng et al., IEEE Transactions on Electron Devices, 2022).", "limits": "There is no silicon channel, gate metal or fixed charge, and the layer was put at the interface by hand. The potentials have no explicit long-range electrostatics. PET-MAD's energies favour large dipoles more than r²SCAN's do, so it probably exaggerates differences between layers. The slab's free faces can set its gap. The melt's height is fixed by an assumed volume for each oxide, which the added thickness mostly repeats.", "note": "This is one small glass. Its step scatters from glass to glass by 0.6 to 1.2 V, depending on the layer, so only the mean of many is a prediction. A state's shares are as the DFT code divides it among the atoms, and another division would give other shares.", "zero_of_the_shifts": "The blank only adds HfO₂ to HfO₂, which should shift nothing, yet its vacuum step lies 0.26 ± 0.05 V from that of the stack with no layer, for an unknown cause. So the zero of these shifts is unsure by about that much, and those from the blank were mostly more negative than the measured ones.", "threshold_shift_of_all_cells_V": {"mean": -0.264, "standard_error": 0.083, "cells": 128, "mean_from_the_stack_with_no_layer": 0.0}, "r2SCAN": {"vacuum_step_hafnia_less_silica_eV": -1.077, "slab_gap_eV": 3.813, "highest_filled_state_shares": {"O": 0.94, "Si": 0.02, "Hf": 0.01, "Al": 0.01, "Mg": 0.01}, "lowest_empty_state_shares": {"O": 0.4, "Si": 0.0, "Hf": 0.6, "Al": 0.0, "Mg": 0.0}, "threshold_shift_V": -0.753, "largest_force_left_eV_per_angstrom": 0.109, "dopants": {"Al": {"effective_coordination_number": 3.84, "oxygen_bond_angstrom": 1.756, "share_of_its_oxygens_on_Si": 0.6, "share_of_its_oxygens_on_Hf": 0.27}, "Mg": {"effective_coordination_number": 4.68, "oxygen_bond_angstrom": 2.073, "share_of_its_oxygens_on_Si": 0.47, "share_of_its_oxygens_on_Hf": 0.63}}, "Si_O_Si_bridges": 40, "oxygens_on_one_Si": 16, "O_O_bonds": 0}, "structure_from_the_learned_potentials": {"cell_angstrom": [10.5, 10.5, 28.0], "elements": "O O Si O O Si O O O O Si Si O Si O O Si Si Si O Si O O O Si Si O O O O Si Si O O O O Si O O O O O Si O Si Si O Si O O O O Si O O O O O O O O Si O Si Si Si O O Si O O O O O Hf O O O O O O Hf Hf Hf Hf O Hf Hf O O O O O O O Hf O Hf O O O O O O Hf O Hf Hf O O Hf O Hf O O O O O Hf Hf Hf O O Hf O O O Hf O O O Hf Hf O O Hf O O O O Hf Hf O O Al O O O Mg Al Al O O Mg Mg O O Al O Mg O O", "tags": "100111001101111001110010100101000110100000010100001100010110011111110101211221212111122111112222212112211222112221221111111122221112212212112222111111111111111111", "positions_angstrom": [[8.231, 7.439, 11.544], [4.109, 6.675, 7.465], [1.584, 4.051, 7.988], [7.875, 2.606, 14.705], [1.464, 8.185, 13.333], [1.586, 6.878, 12.293], [2.352, 7.379, 5.712], [8.678, 5.124, 7.605], [2.992, 1.704, 10.049], [8.862, 3.348, 9.691], [1.629, 8.667, 6.432], [9.021, 9.352, 14.074], [6.621, 6.391, 13.348], [1.557, 8.637, 9.714], [4.457, 1.056, 12.858], [1.655, 8.47, 8.058], [7.398, 9.168, 8.521], [2.531, 0.856, 15.651], [6.612, 0.219, 10.888], [2.723, 5.873, 12.941], [3.836, 0.393, 6.29], [2.869, 3.189, 7.52], [2.406, 9.793, 15.121], [0.127, 3.354, 7.824], [1.148, 8.696, 14.826], [7.943, 5.652, 6.241], [7.91, 9.407, 5.421], [9.331, 9.841, 12.57], [6.96, 10.434, 7.601], [0.05, 9.047, 10.098], [5.672, 6.67, 7.884], [6.789, 10.482, 5.98], [5.194, 10.15, 5.74], [2.789, 9.697, 9.914], [2.771, 1.999, 14.55], [5.534, 3.272, 6.646], [8.993, 3.493, 13.964], [0.074, 8.82, 5.944], [6.182, 8.06, 8.58], [6.534, 6.389, 6.553], [7.602, 4.289, 5.369], [2.514, 9.981, 6.038], [3.943, 3.288, 6.29], [5.251, 0.203, 10.04], [9.007, 8.393, 6.147], [3.722, 2.424, 13.269], [3.984, 0.674, 7.895], [2.973, 6.073, 6.459], [8.116, 2.613, 7.272], [3.692, 1.853, 5.536], [9.018, 3.089, 12.332], [1.854, 4.082, 9.642], [9.042, 3.619, 8.119], [3.614, 4.779, 5.636], [7.008, 1.477, 5.336], [4.415, 3.833, 10.376], [8.846, 6.849, 5.594], [0.272, 5.96, 12.406], [1.929, 7.423, 10.769], [8.65, 8.45, 7.745], [5.913, 5.393, 8.853], [3.739, 0.412, 9.473], [7.279, 1.651, 10.984], [8.028, 3.097, 11.059], [2.932, 3.229, 10.52], [5.59, 4.953, 10.394], [7.838, 10.173, 14.779], [5.11, 6.196, 11.271], [7.038, 2.917, 6.106], [7.748, 9.72, 10.029], [1.665, 5.462, 7.21], [2.565, 3.076, 12.16], [0.463, 6.279, 22.658], [4.552, 8.287, 13.136], [2.505, 4.582, 18.479], [8.103, 8.02, 20.649], [5.383, 1.025, 20.844], [6.762, 6.272, 18.743], [8.148, 2.769, 22.604], [9.075, 1.167, 16.854], [0.458, 2.779, 22.663], [5.297, 9.732, 17.168], [2.627, 8.122, 18.568], [10.413, 6.32, 17.188], [4.775, 5.728, 13.427], [0.456, 9.782, 22.664], [6.855, 4.52, 22.231], [7.853, 8.054, 18.514], [6.742, 9.871, 18.629], [6.706, 2.772, 18.848], [9.312, 8.039, 17.16], [6.369, 7.999, 17.018], [8.103, 4.518, 20.646], [8.148, 9.765, 22.61], [5.382, 4.525, 20.841], [1.605, 8.03, 22.235], [0.133, 1.027, 20.847], [5.274, 2.859, 17.436], [2.853, 8.036, 20.648], [1.424, 2.762, 18.601], [6.43, 1.189, 16.801], [8.103, 1.017, 20.651], [5.382, 8.028, 20.843], [8.956, 7.769, 14.204], [10.482, 2.961, 17.015], [0.131, 8.03, 20.848], [4.267, 2.776, 21.13], [6.854, 8.02, 22.234], [8.765, 5.05, 13.986], [3.923, 4.398, 17.134], [1.603, 1.03, 22.238], [8.152, 6.264, 22.604], [9.518, 2.774, 21.133], [9.288, 2.792, 18.888], [5.706, 2.773, 22.658], [2.899, 9.781, 22.609], [3.989, 9.873, 18.968], [1.453, 9.739, 18.313], [5.233, 6.222, 17.241], [2.484, 1.012, 18.584], [7.871, 4.559, 18.525], [3.711, 1.01, 16.848], [1.182, 4.598, 16.896], [7.92, 1.053, 18.593], [2.854, 4.528, 20.645], [2.904, 6.28, 22.599], [2.901, 2.783, 22.607], [9.52, 6.274, 21.132], [9.222, 9.91, 19.015], [10.484, 3.238, 14.645], [3.969, 6.295, 18.935], [9.516, 9.777, 21.136], [6.852, 1.02, 22.236], [3.984, 2.62, 18.995], [5.71, 6.274, 22.655], [4.271, 6.277, 21.127], [9.286, 6.218, 18.988], [0.132, 4.525, 20.847], [1.435, 6.468, 18.548], [4.631, 3.709, 13.608], [1.608, 4.527, 22.233], [4.266, 9.777, 21.134], [5.705, 9.773, 22.662], [2.854, 1.034, 20.652], [8.402, 6.508, 13.135], [10.378, 9.697, 15.042], [4.586, 6.338, 15.307], [6.397, 4.485, 17.009], [6.205, 7.747, 11.965], [5.09, 9.966, 13.398], [9.187, 8.854, 11.158], [1.25, 1.223, 16.586], [3.852, 8.177, 17.019], [10.222, 9.878, 17.21], [1.129, 4.376, 13.25], [1.195, 7.553, 15.959], [6.427, 9.823, 12.201], [7.778, 1.164, 15.59], [6.89, 4.248, 11.082], [3.963, 8.181, 15.008], [5.081, 9.883, 15.167], [9.189, 4.611, 16.971]]}, "structure_after_r2SCAN": {"cell_angstrom": [10.5, 10.5, 28.0], "elements": "O O Si O O Si O O O O Si Si O Si O O Si Si Si O Si O O O Si Si O O O O Si Si O O O O Si O O O O O Si O Si Si O Si O O O O Si O O O O O O O O Si O Si Si Si O O Si O O O O O Hf O O O O O O Hf Hf Hf Hf O Hf Hf O O O O O O O Hf O Hf O O O O O O Hf O Hf Hf O O Hf O Hf O O O O O Hf Hf Hf O O Hf O O O Hf O O O Hf Hf O O Hf O O O O Hf Hf O O Al O O O Mg Al Al O O Mg Mg O O Al O Mg O O", "tags": "100111001101111001110010100101000110100000010100001100010110011111110101211221212111122111112222212112211222112221221111111122221112212212112222111111111111111111", "positions_angstrom": [[8.204, 7.667, 11.46], [4.109, 6.675, 7.465], [1.584, 4.051, 7.988], [7.735, 3.025, 14.556], [1.407, 8.507, 13.16], [1.565, 7.11, 12.249], [2.352, 7.379, 5.712], [8.678, 5.124, 7.605], [2.962, 1.812, 10.021], [8.862, 3.442, 9.689], [1.629, 8.667, 6.432], [8.957, 9.722, 13.928], [6.568, 6.713, 13.283], [1.573, 8.738, 9.68], [4.421, 1.356, 12.748], [1.655, 8.47, 8.058], [7.398, 9.168, 8.521], [2.442, 1.244, 15.496], [6.643, 0.383, 10.825], [2.689, 6.137, 12.955], [3.836, 0.393, 6.29], [2.869, 3.189, 7.52], [2.343, 10.205, 14.914], [0.127, 3.354, 7.824], [1.1, 9.1, 14.625], [7.943, 5.652, 6.241], [7.91, 9.407, 5.421], [9.26, 10.148, 12.404], [6.96, 10.434, 7.601], [0.08, 9.194, 10.061], [5.672, 6.67, 7.884], [6.789, 10.482, 5.98], [5.194, 10.15, 5.74], [2.804, 9.792, 9.897], [2.689, 2.399, 14.417], [5.534, 3.272, 6.646], [8.933, 3.842, 13.875], [0.074, 8.82, 5.944], [6.182, 8.06, 8.58], [6.534, 6.389, 6.553], [7.602, 4.289, 5.369], [2.514, 9.981, 6.038], [3.943, 3.288, 6.29], [5.258, 0.374, 10.025], [9.007, 8.393, 6.147], [3.712, 2.725, 13.176], [3.984, 0.674, 7.895], [2.973, 6.073, 6.459], [8.116, 2.613, 7.272], [3.692, 1.853, 5.536], [9.047, 3.334, 12.295], [1.847, 4.186, 9.613], [9.042, 3.619, 8.119], [3.614, 4.779, 5.636], [7.008, 1.477, 5.336], [4.427, 3.905, 10.356], [8.846, 6.849, 5.594], [0.258, 6.201, 12.365], [1.948, 7.525, 10.708], [8.65, 8.45, 7.745], [5.913, 5.393, 8.853], [3.735, 0.519, 9.472], [7.313, 1.802, 10.968], [8.031, 3.256, 11.053], [2.93, 3.344, 10.471], [5.576, 5.044, 10.401], [7.798, 10.575, 14.624], [5.079, 6.33, 11.209], [7.038, 2.917, 6.106], [7.743, 9.845, 9.976], [1.665, 5.462, 7.21], [2.548, 3.328, 12.086], [0.417, 6.783, 22.45], [4.464, 8.587, 12.977], [2.452, 5.064, 18.272], [8.057, 8.524, 20.442], [5.337, 1.529, 20.637], [6.728, 6.754, 18.576], [8.102, 3.272, 22.396], [9.0, 1.63, 16.66], [0.412, 3.283, 22.455], [5.244, 10.181, 16.988], [2.571, 8.592, 18.382], [10.369, 6.787, 16.992], [4.741, 6.011, 13.37], [0.41, 10.286, 22.457], [6.81, 5.024, 22.023], [7.826, 8.538, 18.309], [6.699, 10.345, 18.437], [6.662, 3.254, 18.643], [9.294, 8.531, 16.965], [6.344, 8.462, 16.839], [8.057, 5.021, 20.438], [8.102, 10.269, 22.402], [5.337, 5.029, 20.633], [1.559, 8.534, 22.028], [0.087, 1.531, 20.639], [5.241, 3.341, 17.236], [2.807, 8.54, 20.441], [1.393, 3.238, 18.384], [6.344, 1.632, 16.608], [8.057, 1.52, 20.443], [5.337, 8.532, 20.635], [8.899, 8.139, 14.097], [10.431, 3.423, 16.835], [0.085, 8.533, 20.641], [4.222, 3.279, 20.922], [6.808, 8.524, 22.026], [8.745, 5.396, 13.885], [3.877, 4.868, 16.955], [1.557, 1.534, 22.031], [8.107, 6.768, 22.396], [9.473, 3.278, 20.925], [9.242, 3.276, 18.692], [5.661, 3.277, 22.45], [2.853, 10.285, 22.401], [3.945, 10.348, 18.777], [1.407, 10.205, 18.151], [5.204, 6.704, 17.101], [2.442, 1.481, 18.401], [7.828, 5.041, 18.322], [3.636, 1.4, 16.653], [1.137, 5.072, 16.684], [7.859, 1.527, 18.399], [2.808, 5.032, 20.437], [2.858, 6.784, 22.392], [2.855, 3.287, 22.399], [9.475, 6.778, 20.924], [9.182, 10.408, 18.81], [10.401, 3.563, 14.597], [3.919, 6.779, 18.756], [9.471, 10.28, 20.928], [6.806, 1.524, 22.028], [3.951, 3.082, 18.784], [5.664, 6.777, 22.447], [4.225, 6.78, 20.919], [9.243, 6.712, 18.78], [0.087, 5.028, 20.639], [1.386, 6.942, 18.352], [4.631, 3.992, 13.553], [1.562, 5.031, 22.026], [4.22, 10.281, 20.926], [5.66, 10.277, 22.454], [2.808, 1.538, 20.444], [8.329, 6.843, 13.076], [10.335, 10.103, 14.83], [4.548, 6.741, 15.184], [6.356, 4.971, 16.824], [6.135, 7.982, 11.841], [5.037, 10.252, 13.246], [9.188, 9.056, 11.076], [1.162, 1.618, 16.423], [3.814, 8.617, 16.85], [10.195, 10.379, 17.019], [1.122, 4.629, 13.219], [1.182, 7.987, 15.782], [6.428, 10.026, 12.151], [7.697, 1.571, 15.416], [6.879, 4.384, 11.112], [3.878, 8.545, 14.858], [5.03, 10.227, 14.996], [9.144, 5.088, 16.777]]}, "run_times": ["melt and quench of 2 cells with the learned potential PET-MAD, 64 runs (162 atoms): 2,383 to 5,736 s each on 4 vCPUs (AMD EPYC, Intel Xeon).", "r²SCAN relaxation, 128 runs (162 atoms): 90 to 1,083 s each on 16 vCPUs (AMD EPYC, Intel Xeon).", "HSE06 single point, 4 runs (162 atoms): 473 to 665 s each on 16 vCPUs (AMD EPYC, Intel Xeon)."]}